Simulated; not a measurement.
{"formula": "InGaAl2O6", "space_group": "C2/c", "property": "Seebeck coefficient against doping and temperature", "of": {"carriers": "holes"}, "method": {"name": "Boltzmann equation at a constant relaxation time, on HSE06's bands with spin–orbit coupling, as our own script fitted them to its levels and r²SCAN's", "program": "The DFT code and BoltzTraP2 26.3.1", "known_error": "In our only tests with gaps over 1 eV in r²SCAN, on three oxides and TiCoSb, whose gaps reach 2.2 eV, it fell short of all 14 measured coefficients, typically by a third."}, "notes": ["BoltzTraP2 interpolated the bands from 156 k-points that symmetry leaves distinct, and misses further points near the edges by about 1 meV.", "Each mass is that of one parabolic band with as many holes and the same conductivity or Seebeck coefficient.", "While one sign of carrier conducts, the coefficient depends on how the relaxation time changes with energy, and not on its length. The second set of values has scattering in proportion to the density of states, which in doped crystals missed measurements by more, nearly always falling short, and sometimes had the wrong sign.", "The highest power factor is sought among the dopings of 10¹⁷ to 10²¹ per cm³ that give the coefficient the carriers' own sign, and leave the Fermi level within 0.5 eV of the gap.", "Doping only moves the Fermi level in the static crystal's bands, which is crude at 10²¹ per cm³. Phonon drag and polarons are left out, and whether the crystal can be so doped or so heated isn't calculated.", "The remaining notes are on the crystal's structure and ground state.", "The gap of an oxide of Zn, Cd, In or tetravalent Sn in r²SCAN is often half the real one."], "caution": "Some of these results are doubtful; see the notes after them.", "values": {"net_doping_per_cm3": [1e+18, 1e+19, 1e+20, 1e+21], "seebeck_coefficient_microvolt_per_K": {"300 K": [629, 432, 243, 88], "600 K": [723, 525, 328, 140], "900 K": [768, 570, 372, 178]}, "seebeck_coefficient_with_scattering_by_density_of_states_microvolt_per_K": {"300 K": [541, 344, 157, 22], "600 K": [654, 456, 260, 83], "900 K": [720, 522, 325, 142]}, "seebeck_coefficient_by_axis_microvolt_per_K": {"best conducting": {"300 K": [623, 426, 236, 78], "600 K": [710, 512, 315, 128], "900 K": [756, 557, 360, 170]}, "second": {"300 K": [659, 461, 272, 114], "600 K": [756, 558, 360, 165], "900 K": [792, 594, 395, 191]}, "third": {"300 K": [585, 387, 196, 60], "600 K": [700, 502, 307, 137], "900 K": [772, 574, 378, 195]}}, "conductivity_over_relaxation_time_1e18_per_ohm_m_s": {"300 K": [0.012, 0.12, 1.1, 7.3], "600 K": [0.0064, 0.064, 0.62, 4.9], "900 K": [0.0043, 0.043, 0.42, 3.6]}, "conductivity_over_relaxation_time_by_axis_1e18_per_ohm_m_s": {"best conducting": {"300 K": [0.026, 0.26, 2.4, 15], "600 K": [0.013, 0.13, 1.3, 9.5], "900 K": [0.0082, 0.082, 0.8, 6.7]}, "second": {"300 K": [0.0078, 0.078, 0.76, 6.2], "600 K": [0.0056, 0.056, 0.55, 4.7], "900 K": [0.0043, 0.043, 0.42, 3.7]}, "third": {"300 K": [0.0016, 0.016, 0.14, 0.55], "600 K": [0.00065, 0.0065, 0.061, 0.42], "900 K": [0.00041, 0.0041, 0.04, 0.33]}}, "fermi_level_below_the_valence_band_top_eV": {"300 K": [-0.13, -0.07, 0.0, 0.09], "600 K": [-0.33, -0.21, -0.09, 0.05], "900 K": [-0.55, -0.37, -0.19, 0.0]}, "conductivity_mass_in_electron_masses": {"300 K": [2.4, 2.4, 2.6, 3.9], "600 K": [4.4, 4.4, 4.5, 5.8], "900 K": [6.5, 6.6, 6.7, 7.9]}, "seebeck_mass_in_electron_masses": {"300 K": [2.9, 2.9, 3.0, 3.1], "600 K": [3.0, 3.0, 3.0, 2.8], "900 K": [2.8, 2.8, 2.8, 2.6]}, "highest_power_factor_over_relaxation_time_1e10_W_per_m_K2_s": {"300 K": 7.7, "600 K": 11, "900 K": 11}, "doping_at_that_power_factor_per_cm3": {"300 K": 3e+20, "600 K": 5e+20, "900 K": 8e+20}, "seebeck_coefficient_at_that_power_factor_microvolt_per_K": {"300 K": 160, "600 K": 188, "900 K": 194}, "gap_of_these_bands_eV": 3.54}, "structure": {"cell": {"a": 8.796, "b": 10.137, "c": 5.746, "beta": 115.26}, "sites": [["In", "4e", 0, 0.1039, 0.25], ["Ga", "4e", 0, 0.8022, 0.25], ["Al", "8f", 0.1332, 0.4234, 0.1808], ["O", "8f", 0.109, 0.252, 0.0839], ["O", "8f", 0.1161, 0.4431, 0.4733], ["O", "8f", 0.1305, 0.073, 0.6706]], "relaxed_in": "r²SCAN", "starting_structure": "a calculated one from the Alexandria database"}, "ground_state": {"method": "r²SCAN", "program": "dft", "energy_above_hull_meV_per_atom": 104, "magnetic_order": "none"}, "notes_on_the_results": {"notes": ["The bands are r²SCAN's, corrected by a fit to HSE06's own levels at 38 k-points. Near the edges the fit misses a point that is left out of it by about 2 meV, on average.", "The bands have a gap of 3.54 eV, against a gap of 2.49 eV in r²SCAN with spin–orbit coupling.", "Within 0.3 eV of their top, the valence bands have maxima at Γ (one valley).", "The values without an axis are for grains of all orientations side by side. In so low a symmetry the axes are the conductivity's principal ones, which are found anew at each doping and temperature. It can conduct under 5% as well along the third as it does at best, so the coefficient there is of little use."]}, "run_times": {"this_property": ["r²SCAN+SOC single point with band energies, 4 runs (20 atoms, 36 k-points): from 13 s (bands at 8 k-points) to 39 s (bands at 88 k-points) on 16 vCPUs (AMD EPYC), summing to 1.7 min.", "Gaussian-process model of a hybrid's correction to the bands, 3 runs: 1 to 2 s each on 4 vCPUs (Intel Xeon), summing to 4 s.", "HSE06+SOC single point with band energies, 2 runs (20 atoms, 18 k-points, light settings): 92 s (bands at 12 k-points) and 2.8 min (bands at 18 k-points) on 16 vCPUs.", "BoltzTraP2, band interpolation and Boltzmann transport (20 atoms, 9 bands, 156 irreducible k-points): 6 s on 4 vCPUs (Intel Xeon).", "BoltzTraP2, band interpolation and search for valleys (20 atoms, 9 bands, 156 irreducible k-points): 2 s on 4 vCPUs (Intel Xeon).", "Together these used 96 vCPU-minutes."]}}